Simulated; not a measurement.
{"formula": "Cu3SbSe3", "space_group": "Pnma", "property": "point defect", "of": {"defect": "interstitial Sb"}, "method": {"name": "HSE06 supercell at one k-point, with the atoms held where r²SCAN left them after a search in PBEsol, and corrected for its size", "program": "VASP 6.6.1, with our DFT code for the band gap and the permittivities, and pydefect 0.10.1 for the correction"}, "notes": ["Charges from +3 to −1 were calculated, in a supercell of 56 atoms whose images lie 10.5 Å apart. There, at one mean-value k-point, away from Γ, VASP relaxed 19 defect structures with PBEsol, and then, with r²SCAN, the best at each charge that the defect held. A relaxation stops, often at its first step in the second functional, once it is predicted to gain under 4 meV more in the first or 8 meV in the second, and that gain is counted. One that runs out of steps may have up to 50 meV left. The size correction (after Kumagai and Oba) uses a static permittivity of 12.2 to 18.9 by axis.", "Each charge's spin was chosen at a k-point that splits degenerate levels, and in PBEsol unless another came close there, so a higher one may be the true one. Only its likeliest places were calculated, so a lower one may have been missed. Only the nearest neighbours are listed, so longer bonds may be left out.", "The remaining notes are on the crystal's structure and ground state.", "r²SCAN puts Cu's and Ag's filled d levels too high, so such a compound's gap is typically 0.6 to 1.1 eV too narrow, and can close."], "caution": "Some of these results are doubtful; see the notes after them.", "values": {"host_band_gap_eV": 1.32, "stable_charges": [3, 1, 0, -1], "further_charges_may_be_stable": true, "transition_levels": [{"charges": "+3/+1", "above_valence_band_eV": 0.24, "below_conduction_band_eV": 1.08}, {"charges": "+1/0", "above_valence_band_eV": 0.46, "below_conduction_band_eV": 0.86}, {"charges": "0/-1", "above_valence_band_eV": 0.61, "below_conduction_band_eV": 0.71}]}, "structure": {"cell": {"a": 8.017, "b": 10.604, "c": 6.829}, "sites": [["Cu", "4c", 0.209, 0.25, 0.0532], ["Cu", "8d", 0.1034, 0.0508, 0.2269], ["Sb", "4c", 0.2472, 0.25, 0.6165], ["Se", "4c", 0.0089, 0.25, 0.3555], ["Se", "8d", 0.1576, 0.0598, 0.8449]], "relaxed_in": "r²SCAN", "starting_structure": "a measured one from the Crystallography Open Database"}, "ground_state": {"method": "r²SCAN", "program": "our DFT code", "energy_above_hull_meV_per_atom": 31, "magnetic_order": "none"}, "notes_on_the_results": {"notes": ["VASP then ran HSE06 on five of the defect's structures and on the perfect cell, with the atoms held. Those are the states that were stable in r²SCAN or might become so, and the hybrid hasn't tested any other charge. The valence-band top is the perfect cell's highest level, moved by r²SCAN's step from its k-point to the true top, and the gap of 1.3 eV is HSE06's by our DFT code. These values leave out spin–orbit coupling, which narrows the ground state's gap by 0.03 eV.", "As the Fermi level rises through the gap, the defect's charge goes from +3 to +1, then 0, then −1. (+3/+1) lies 0.24 eV above the valence-band top and 1.08 eV below the conduction-band bottom. It takes more than one electron at once (negative U), and there the charge +2 lies 0.24 eV higher. (+1/0) lies 0.46 eV above the valence-band top and 0.86 eV below the conduction-band bottom. (0/−1) lies 0.61 eV above the valence-band top and 0.71 eV below the conduction-band bottom.", "Counting from the valence-band top, the study from r²SCAN's energies, in the same gap, has (+3/+1) at 0.23 eV; (+1/0) at 0.58 eV; (0/−1) at 0.68 eV.", "At a charge of +3, it has 4 Cu at 2.66 to 3.15 Å and 4 Se at 2.78 to 2.98 Å, and 2 Cu atoms have moved 0.7 to 0.9 Å off their sites. At a charge of +1, it has 3 Cu at 2.55 to 2.77 Å, 2 Se at 2.68 to 3.00 Å and 1 Sb at 2.82 Å, and one Se atom has moved 1.0 Å away from it. At a charge of 0, with one unpaired electron and 52% of the atoms' spin on one Sb, one Cu and two Se, it has 3 Cu at 2.60 to 2.74 Å, 2 Se at 2.68 to 2.99 Å and 2 Sb at 2.80 to 3.17 Å, and one Se atom has moved 1.0 Å away from it. At a charge of −1, it has 3 Cu at 2.61 to 2.78 Å, 2 Se at 2.74 to 3.00 Å and 2 Sb at 2.82 to 2.99 Å, and 3 Cu atoms have moved 0.9 to 1.1 Å off their sites.", "At a charge of +1 at least one starting structure didn't settle, or rearranged the whole cell, and is left out. That near the valence-band top, and at so high a charge, (+3/+1) may not lie in the gap at all, given the error of the correction for the cell's size. The search stops at a charge of +3, though the defect has more electrons to lose. So a level may be missing where the Fermi level is low.", "The charge 0 is stable by only 0.07 eV, which is within this method's error, so it may not be stable at all."], "on_the_method": {"known_error": "This sort of defect wasn't checked systematically, but donors' levels deeper than 0.1 eV were 0.3 eV from measured ones on average, and anion vacancies' 0.5 eV."}}, "run_times": {"this_property": ["Our DFT code, HSE06 single point with band energies (28 atoms, 36 k-points, bands at 4 k-points): 9.9 min on 32 vCPUs (AMD EPYC).", "Our DFT code, r²SCAN single point with band energies (28 atoms, 54 k-points, bands at 4 k-points): 16 s on 16 vCPUs (AMD EPYC).", "Our DFT code, r²SCAN DFPT Γ-point phonons, permittivity and Born charges with their ground state (28 atoms, 54 k-points, further k-points of its own for the field's response): 7.7 min on 16 vCPUs (AMD EPYC).", "pydefect, finite-size charge corrections, 25 runs: 2 to 3 s each on 4 vCPUs (Intel Xeon), summing to 58 s.", "Its runs, timed or not, include those on the perfect crystal, and the semilocal search for the defect's structures."]}}